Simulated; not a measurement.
{"formula": "Ag3Zn2In", "space_group": "Pmmn", "property": "relaxed structure and formation energy", "method": {"name": "r²SCAN", "program": "dft", "known_error": "On alloys and other crystals with few anions or none in our tests, it missed measured formation enthalpies by 0.05 eV per atom and volumes by 1.5% on average. Its competing phases and elements may have used any of our builds. Put on one zero, their energies agreed within 0.13 meV per atom in nine of ten, but about one magnetic run in fifty ended in another state."}, "notes": ["A learned potential took the relaxation's first steps, and DFT finished it. No distortion of lower symmetry was looked for, except any that an order of spins or orbitals brings, so the crystal may be unstable against one.", "The hull is built from a list of measured and predicted phases of these elements, in the same method. Most of those were relaxed by a learned potential and then loosely by DFT, which in a few left the potential's cell as it was.", "In our tests the cohesive energies of 22 transition metals missed by 0.4 eV per atom on average, and a compound carries its elements' errors in proportion.", "The states at the Fermi level are averaged over about 0.1 eV.", "A label such as Ag1 counts that element's sites, in the structure's order.", "The formation energy is relative to fcc Ag, hcp Zn and tetragonal In.", "Our list of phases has no other structure of this formula, so none was compared."], "values": {"formation_energy_eV_per_atom": -0.01, "energy_above_hull_meV_per_atom": 44, "cohesive_energy_eV_per_atom": 2.34, "band_gap_eV": 0.0, "states_at_fermi_level_per_eV_per_atom": 0.23, "unenhanced_sommerfeld_coefficient_mJ_per_K2_per_mol_of_atoms": 0.55, "density_g_per_cm3": 9.18, "volume_Å3_per_atom": 17.17, "magnetic_order": "none", "dimensions_of_bonding": 3, "is_polar": false, "nearest_neighbours_Å": {"Ag–Zn": 2.76, "Ag–In": 2.87}, "neighbours": {"Ag1": "4 Zn (2 at 2.79 and 2 at 3.03 Å), 2 In at 2.87 Å and 6 Ag (4 at 2.92 and 2 at 2.96 Å) [anticuboctahedron]", "Ag2": "4 Zn (3 at 2.76 and 1 at 2.86 Å), 6 Ag at 2.86 to 3.20 Å and 2 In at 2.88 and 2.96 Å [anticuboctahedron]", "Zn": "6 Ag at 2.76 to 3.03 Å, 3 Zn (2 at 2.85 and 1 at 3.14 Å) and 3 In (2 at 2.93 and 1 at 2.98 Å) [anticuboctahedron]", "In": "6 Ag (2 at 2.87, 2 at 2.88 and 2 at 2.96 Å) and 6 Zn (4 at 2.93 and 2 at 2.98 Å) [anticuboctahedron]"}, "lowest_mixture_of_other_formulas": [{"formula": "Ag6Zn7", "space_group": "R-3m", "share_of_atoms": 0.619, "formation_energy_eV_per_atom": -0.052, "structure_is_from": "Alexandria"}, {"formula": "Ag3In", "space_group": "Pmmn", "share_of_atoms": 0.209, "formation_energy_eV_per_atom": -0.054, "structure_is_by_analogy": true}, {"formula": "AgIn2", "space_group": "Fm-3m", "share_of_atoms": 0.171, "formation_energy_eV_per_atom": -0.066, "structure_is_by_analogy": true}], "energy_above_that_mixture_meV_per_atom": 44}, "structure": {"origin_choice": 2, "cell": {"a": 4.628, "b": 9.093, "c": 4.895}, "sites": [["Ag", "2a", 0.25, 0.25, 0.0599], ["Ag", "4e", 0.25, 0.5742, 0.1021], ["Zn", "4e", 0.25, 0.0776, 0.5893], ["In", "2b", 0.25, 0.75, 0.592]], "relaxed_in": "r²SCAN", "before_relaxation": {"source": "a calculated one from the Alexandria database", "space_group": "Pmmn", "origin_choice": 2, "cell": {"a": 4.995, "b": 8.683, "c": 4.967}, "sites": [["Ag", "2a", 0.25, 0.25, 0.0731], ["Ag", "4e", 0.25, 0.5763, 0.1043], ["Zn", "4e", 0.25, 0.0871, 0.5942], ["In", "2b", 0.25, 0.75, 0.6033]]}}, "notes_on_the_results": {"notes": ["The AgIn₂ in the mixture lies 19 meV per atom below a measured form, which is in space group I4/mcm (COD 1509415).", "No lower state came from starting with parallel spins."]}, "run_times": {"relaxation_and_ground_state": ["The learned potential PET-MAD, first guess at the structure, which DFT may not use (12 atoms): 9 s on 4 vCPUs (AMD EPYC).", "r²SCAN single point, 4 runs (12 atoms): from 13 s (48 k-points, spin-polarised) to 25 s (180 k-points, spin-polarised, light settings) on 4 vCPUs (AMD EPYC), summing to 73 s.", "r²SCAN single point (12 atoms, 450 k-points): 9 s on 16 vCPUs (AMD EPYC).", "r²SCAN relaxation, 2 runs (12 atoms): 18 s (450 k-points, 5 steps) and 58 s (180 k-points, 8 steps) on 16 vCPUs.", "r²SCAN single point with band energies (12 atoms, 216 k-points, bands at 203 k-points): 15 s on 16 vCPUs (AMD EPYC).", "Together these used 32 vCPU-minutes."]}}